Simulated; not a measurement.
{"formula": "Mg8Rh2Zn", "space_group": "C2/m", "property": "Bader charges", "method": {"name": "r²SCAN, with Bader's analysis of the density", "program": "our DFT code", "known_error": "In our tests on over 100 crystals, our DFT code's and VASP's mean charges of an element differed by 0.01 e in the median, and by about 0.3 e at most, in perchlorates, where our DFT code's match a calculation with all the electrons."}, "notes": ["Sites are numbered by element in the order of the structure's list, and are given only where an element's atoms differ by 0.05 e or more.", "A Bader charge is not an oxidation state: in a salt it's usually smaller, and in an alloy it also counts how the atoms share the space.", "Our own script averages the atoms' charges, and gives any maximum of the density on a bond between two like atoms of a non-metal or metalloid to those atoms.", "Electrons between the atoms, as in an electride, count as an atom's unless the density has a maximum there."], "structure": {"cell": {"a": 14.399, "b": 4.445, "c": 6.792, "beta": 112.82}, "sites": [["Mg", "4i", 0.1187, 0, 0.4571], ["Mg", "4i", 0.1776, 0, 0.9229], ["Mg", "4i", 0.3358, 0, 0.7683], ["Mg", "4i", 0.462, 0, 0.2673], ["Rh", "4i", 0.2915, 0, 0.3455], ["Zn", "2a", 0, 0, 0]], "relaxed_in": "r²SCAN", "starting_structure": "a calculated one from the Alexandria database"}, "values": {"mean_charges_e": {"Mg": 1.42, "Rh": -4.37, "Zn": -2.62}, "charges_of_unlike_sites_e": {"Mg1": 1.45, "Mg2": 1.44, "Mg3": 1.46, "Mg4": 1.32}, "mean_basin_volumes_Å3": {"Mg": 7.5, "Rh": 49.4, "Zn": 41.7}}, "ground_state": {"method": "r²SCAN", "program": "our DFT code", "energy_above_hull_meV_per_atom": 41, "magnetic_order": "none"}, "run_times": {"this_property": ["Our DFT code, r²SCAN single point with Bader charges (11 atoms, 432 k-points): 14 s on 16 vCPUs (AMD EPYC)."]}}